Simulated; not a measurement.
{"formula": "SrPd4Pt", "space_group": "Cmmm", "property": "optical response and colour of a metal", "method": {"name": "r²SCAN", "program": "dft", "known_error": "In our tests on 21 metals, its reflectance near 633 nm missed the measured one by 4 percentage points in the median, but by 19 to 28 in copper, TiN and AuAl₂, and in an earlier test by 38 in VN."}, "notes": ["The spectrum is that of independent particles, without local fields or spin–orbit coupling. The free electrons' damping isn't calculated, but taken as 0.1 eV. The transitions between bands are smeared by 0.1 eV, and their lifetimes, which would smooth peaks and dips, are left out.", "A reflectance is a flat surface's at normal incidence, and the colour is that of its mirror reflection in daylight. They and ε are means over polarisations. The film is free-standing and has that mean ε, and the sunlight is AM1.5G. The sphere is far smaller than the wavelength, and a value for a range is a mean over photon energy.", "The lowest plasmon is taken as the first energy at which ε₁ rises through zero with an ε₂ under 2, or under 5 if that zero is sharp. The strongest peak of energy loss can lie far higher."], "values": {"unscreened_plasma_energy_of_free_electrons_eV": 4.8, "least_unscreened_plasma_energy_over_polarisations_eV": 4.02, "polarisation_of_plasmon_and_onset": "along c", "lowest_plasmon_eV": 7.57, "interband_onset_eV": null, "reflectance_percent": {"450 nm": 59, "550 nm": 61, "633 nm": 63, "650 nm": 63}, "permittivity_at_633_nm": {"ε1": -8.7, "ε2": 18}, "interband_ε2": {"0.5 eV": 50, "0.75 eV": 39, "1 eV": 38, "1.25 eV": 37, "1.5 eV": 30, "2 eV": 18, "3 eV": 9.6, "5 eV": 4.3}, "plasmonic_quality_−ε1/ε2_at_633_nm": 0.47, "colour_CIELAB": {"L*": 82, "a*": 0, "b*": 2, "C*": 2}, "sunlight_absorbed_by_an_opaque_piece_percent": 35, "daylight_through_a_10_nm_film_percent": 25, "width_of_hyperbolic_range_eV": 0.0, "absorption_of_a_small_sphere_in_water_um2_per_um3": {"400 to 700 nm": 18, "700 to 1350 nm": 4.3}, "mean_interband_ε2_from_800_to_2500_nm": 38}, "structure": {"cell": {"a": 5.431, "b": 9.327, "c": 4.395}, "sites": [["Sr", "2a", 0, 0, 0], ["Pd", "4f", 0.25, 0.25, 0.5], ["Pd", "4i", 0, 0.3359, 0], ["Pt", "2c", 0.5, 0, 0.5]], "relaxed_in": "r²SCAN", "starting_structure": "a guess, made by putting other elements into another crystal's structure, and relaxing or resizing it with learned potentials"}, "ground_state": {"method": "r²SCAN", "program": "dft", "energy_above_hull_meV_per_atom": 1, "magnetic_order": "none"}, "notes_on_the_results": {"notes": ["The free electrons' plasma energy is 4.80 eV (4.0 along a, 4.9 along b and 5.4 along c). The plasmon is given for light polarised along c, where the crystal conducts best. With the transitions between bands, the lowest plasmon lies at 7.57 eV, where that polarisation's ε₁ rises through zero and ε₂, with the free electrons' part, is 1.5. By axis, the lowest plasmons are: none under 8 eV (a zero at 6.82 eV is too damped) along a, none under 8 eV along b and 7.57 eV along c.", "For light polarised along c, the ε₂ of the transitions between bands is already over 1 at 0.3 eV, the lowest energy that is looked at, so no onset is given. A clear window, in which it stays under 1 just above the plasmon, is looked for only where the plasmon lies under 5 eV.", "At 633 nm, by axis, ε is −4.0 + 17i along a, −9.5 + 18i along b and −13 + 21i along c. Depending on the polarisation, it reflects 56% along a, 64% along b and 68% along c, a contrast of 12 points.", "The absorption of a small sphere of it in water has no strong, clear peak between 0.5 and 5 eV, but rises to 115 μm² per μm³ by 5 eV. The sphere's plasmon needs ε₁ near −3.5 and a small ε₂.", "From 6.83 eV to 7.34 eV, ε₁ is negative for one polarisation and positive for another, and that is the widest of several such stretches. But to count as hyperbolic it has to be larger in size than ε₂ in both, and no such range is 0.05 eV wide. Within that stretch it comes nearest at 6.96 eV, where ε is 0.21 + 3.0i along a, −0.23 + 2.9i along b and −0.50 + 1.9i along c."]}, "run_times": {"this_property": ["r²SCAN single point with independent-particle optics (6 atoms, 576 k-points, 63 empty bands, k·p interpolation between the k-points): 70 min on 4 vCPUs (AMD EPYC)."]}}